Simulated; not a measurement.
{"formula": "Zr5Sn3", "space_group": "P6_3/mcm", "property": "relaxed structure and formation energy", "method": {"name": "r²SCAN", "program": "dft", "known_error": "On alloys and other crystals with few anions or none in our tests, it missed measured formation enthalpies by 0.05 eV per atom and volumes by 1.5% on average. Its competing phases and elements may have used one too. Put on one zero, their energies agreed within 0.13 meV per atom in nine of ten, but about one magnetic run in fifty ended in another state."}, "notes": ["A learned potential took the relaxation's first steps, and DFT finished it. No distortion of lower symmetry was looked for, except any that an order of spins or orbitals brings, so the crystal may be unstable against one.", "The values with spin–orbit coupling rest on a further run, with no atom moved. All the others leave it out.", "The hull is built from a list of measured and predicted phases of these elements, in the same method. Most of those were relaxed by a learned potential and then loosely by DFT, which in a few left the potential's cell as it was.", "In our tests the cohesive energies of 22 transition metals missed by 0.4 eV per atom on average, and a compound carries its elements' errors in proportion.", "The states at the Fermi level are averaged over about 0.1 eV.", "A label such as Zr1 counts that element's sites, in the structure's order.", "The formation energy is relative to ω-Zr (lower in r²SCAN than its usual form) and grey Sn.", "Our list of phases has no other structure of this formula, so none was compared.", "r²SCAN puts grey tin, the reference for Sn, about 0.1 eV per atom too far below white tin, the metal (against the real difference in Mehl et al., arXiv:2010.07168). So a metal's formation energy can be about 0.1 eV too high for each Sn atom, as our fit to measured intermetallics also finds, with a wide scatter. That changes its energy above the hull only where elemental Sn is a competing phase."], "values": {"formation_energy_eV_per_atom": -0.633, "energy_above_hull_meV_per_atom": 0, "cohesive_energy_eV_per_atom": 5.41, "band_gap_eV": 0.0, "states_at_fermi_level_per_eV_per_atom": 0.49, "unenhanced_sommerfeld_coefficient_mJ_per_K2_per_mol_of_atoms": 1.14, "density_g_per_cm3": 7.4, "volume_Å3_per_atom": 22.78, "magnetic_order": "none", "formation_energy_with_spin_orbit_eV_per_atom": -0.635, "band_gap_with_spin_orbit_eV": 0.0, "states_at_fermi_level_with_spin_orbit_per_eV_per_atom": 0.49, "dimensions_of_bonding": 3, "is_polar": false, "nearest_neighbours_Å": {"Zr–Zr": 2.9, "Zr–Sn": 2.92}, "neighbours": {"Zr1": "8 Zr (2 at 2.90 and 6 at 3.57 Å) and 6 Sn at 3.00 Å", "Zr2": "5 Sn (2 at 2.92, 1 at 3.07 and 2 at 3.14 Å) and 10 Zr (4 at 3.57, 4 at 3.59 and 2 at 3.67 Å)", "Sn": "9 Zr at 2.92 to 3.14 Å and 2 Sn at 3.44 Å"}, "lowest_mixture_of_other_formulas": [{"formula": "Zr20Sn13", "space_group": "P2/m", "share_of_atoms": 0.952, "formation_energy_eV_per_atom": -0.635, "structure_is_from": "the Materials Project"}, {"formula": "Zr", "share_of_atoms": 0.048}], "energy_above_that_mixture_meV_per_atom": -29}, "measured": ["The measured enthalpy of formation is −0.738 eV per atom, taken here to be of the form with space group P6_3/mcm (quoted by Baykov et al., Scripta Materialia, 2006).", "The measured melting point is 2258 ± 25 K, by thermal analysis (quoted by Jerlerud Pérez et al., Calphad, 2008).", "The measured Sommerfeld coefficient is 14 mJ/K² per mole of formula units, from the heat capacity, on a polycrystal (Lv et al., arXiv:1308.4649, 2013).", "A measured enthalpy of formation is usually for about 298 K, and from the elements in their standard states. It includes zero-point motion and the heat that the compound and its elements take up from 0 K, which a calculated formation energy leaves out.", "Measured: Sommerfeld coefficient 1.75 mJ/(K² mol of atoms) (from the heat capacity, on a polycrystal).", "Measured: formation enthalpy -570 kJ/mol.", "Measured: formation enthalpy -569.6 kJ/mol (direct synthesis calorimetry)."], "structure": {"cell": {"a": 8.521, "c": 5.795}, "sites": [["Zr", "4d", "1/3", "2/3", 0], ["Zr", "6g", 0.2484, 0, 0.25], ["Sn", "6g", 0.6089, 0, 0.25]], "relaxed_in": "r²SCAN", "before_relaxation": {"source": "a calculated one from the Materials Project", "space_group": "P6_3/mcm", "cell": {"a": 8.524, "c": 5.798}, "sites": [["Zr", "4d", "1/3", "2/3", 0], ["Zr", "6g", 0.2493, 0, 0.25], ["Sn", "6g", 0.6092, 0, 0.25]]}}, "notes_on_the_results": {"notes": ["The relaxed crystal is itself among the listed phases, one from the Materials Project, and the Materials Project or the COD lists a sample in its space group.", "No lower state came from starting with parallel or opposed spins."]}, "run_times": {"relaxation_and_ground_state": ["r²SCAN single point, 9 runs (16 atoms): from 13 s (96 k-points, light settings) to 2.1 min (96 k-points, spin-polarised, light settings) on 4 vCPUs (AMD EPYC), summing to 5.6 min.", "r²SCAN single point, 3 runs (16 atoms, 96 k-points, spin-polarised, light settings): 30 to 67 s each on 16 vCPUs (AMD EPYC), summing to 2.2 min.", "r²SCAN relaxation (16 atoms, 175 k-points, 5 steps): 8 s on 16 vCPUs (AMD EPYC).", "r²SCAN single point with band energies (16 atoms, 175 k-points, bands at 78 k-points): 14 s on 16 vCPUs (AMD EPYC).", "r²SCAN single point with density of states (16 atoms, 80 k-points, 640-point k-mesh for the density of states): 11 s on 16 vCPUs (AMD EPYC).", "r²SCAN+SOC single point with density of states (16 atoms, 80 k-points, 640-point k-mesh for the density of states): 54 s on 16 vCPUs (AMD EPYC).", "Together these used 80 vCPU-minutes."]}}